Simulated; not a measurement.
{"formula": "ErCu2Si2", "space_group": "I4/mmm", "property": "surface energy and work function", "of": {"face": "(0 0 1)", "termination": "half a plane of Er, with Si at 1.16 Å beneath it as cut"}, "method": {"name": "r²SCAN on a slab", "program": "our DFT code", "known_error": "In our r²SCAN tests, work functions were 0.2 eV too low on average and up to 0.7 (37 faces of 16 crystals), and five elements' mean surface energies within 21% of measurement; compounds' are untested."}, "notes": ["The surface stress is rough: in our test on one face of a metal, it went from 0.8 to 1.9 N/m with the mesh and the thickness.", "The cut leaves half of one plane on each side, and a face that ends in a whole plane can have very different values.", "The cut breaks 25.9 Er–Cu (3.16 Å), 25.9 Er–Si (3.01 Å) and 6.5 Si–Si (2.33 Å) bonds per nm², for the two new faces together.", "The slab is bare and stoichiometric. A learned potential (PET-OMat) chose its cut and starting positions, from which r²SCAN relaxed it. A reconstruction may have been missed, and no other thickness was tried.", "The remaining notes are on the crystal's structure and ground state.", "Er is calculated as trivalent, with its 4f electrons held in the core, so their moment and levels are left out. Its PAW file is pslibrary's, regenerated with an added f projector that was set by agreement with VASP."], "structure": {"cell": {"a": 3.927, "c": 9.907}, "sites": [["Er", "2a", 0, 0, 0], ["Cu", "4d", 0, 0.5, 0.25], ["Si", "4e", 0, 0, 0.3825]], "relaxed_in": "r²SCAN", "starting_structure": "a calculated one from the Materials Project", "slab": {"atoms": 30, "thickness_A": 14.9, "surface_cell": {"a": 3.93, "b": 7.85, "gamma": 90.0}}}, "values": {"surface_energy_J_per_m2": 2.0, "work_function_eV": 3.34, "tensile_surface_stress_averaged_over_directions_N_per_m": 0.8, "outer_atoms_move_out_from_slab_middle_A": {"Er": -0.38}}, "ground_state": {"method": "r²SCAN", "program": "our DFT code", "energy_above_hull_meV_per_atom": 0, "magnetic_order_without_4f_moments": "none"}, "notes_on_the_results": {"notes": ["Another cut of this face gives 2.05 J/m², as the mean of its two sides."]}, "run_times": {"this_property": ["The learned potential PET-OMat, first guess at the structure, which DFT may not use (5 atoms): 7 s on 4 vCPUs (AMD EPYC).", "The learned potential PET-OMat, screening and relaxations of candidate slabs, 3 runs (at most 112 atoms): from 32 s (1 face) to 4.0 min (13 faces) on 16 vCPUs, summing to 5.1 min.", "Our DFT code, r²SCAN relaxation in a fixed cell, 5 runs (cell with vacuum): from 26 s (15 atoms, 100 k-points, 5 steps) to 73 s (40 atoms, 40 k-points, 4 steps) on 16 vCPUs, summing to 4.1 min.", "Our DFT code, r²SCAN single point, 6 runs: from 20 s (10 atoms, 1,372 k-points) to 85 s (40 atoms, 84 k-points, cell with vacuum) on 16 vCPUs (AMD EPYC), summing to 4.7 min.", "Our DFT code, r²SCAN single point, 4 runs: from 14 s (5 atoms, 14×14×14 k-mesh) to 58 s (15 atoms, 196 k-points, cell with vacuum) on 4 vCPUs (AMD EPYC), summing to 2.8 min.", "Together these used 3.9 vCPU-hours.", "These runs were for 5 cuts of its faces together."]}}